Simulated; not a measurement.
{"formula": "Tl2Bi2NpS6", "space_group": "C2/m", "property": "relaxed structure and formation energy", "method": {"name": "r²SCAN+rVV10", "program": "dft", "known_error": "On compounds of Pa to Cm in our tests, with or without rVV10, it missed over 50 measured formation enthalpies by 0.07 to 0.08 eV per atom and 147 volumes by 2.2% on average."}, "notes": ["A learned potential took the relaxation's first steps, and DFT finished it. No distortion of lower symmetry was looked for, except any that an order of spins or orbitals brings, so the crystal may be unstable against one.", "The values with spin–orbit coupling rest on a further run, with no atom moved and the spins started along c. All the others leave it out. With Pa to Cm we haven't tested the coupling's effect on the formation energy against measurement, and it can differ much between functionals and between programs.", "The hull is built from a list of measured and predicted phases of these elements, in the same method. Most of those were relaxed by a learned potential and then loosely by DFT, which in a few left the potential's cell as it was.", "In our tests the cohesive energies of Th to Cm missed by up to 1 eV per atom.", "Without spin–orbit coupling, which lowers free atoms of Tl, Pb, Bi and Po, the cohesive energy is too high.", "A label such as S1 counts that element's sites, in the structure's order.", "Our list of phases has no other structure of this formula, so none was compared.", "A partly filled 5f shell has several states in r²SCAN, and a calculation can end in one that is up to 0.1 eV per atom above the lowest, with another gap and another ranking of the magnetic orders.", "The moments on neptunium are the spins alone, without the orbital moment, which opposes the spin and is usually as large or larger. The real moments on neptunium, and their order, may be quite different, or they may vanish.", "Neptunium has no stable isotope, so this crystal is radioactive.", "With spin–orbit coupling a gap in r²SCAN+rVV10 is usually too narrow, so it needn't be nearer the real one than the gap without.", "r²SCAN+rVV10 can choose the wrong magnetic order, or give one to a crystal that really has none."], "caution": "Some of these results are doubtful; see the notes after them.", "values": {"formation_energy_eV_per_atom": -0.853, "energy_above_hull_meV_per_atom": 17, "cohesive_energy_eV_per_atom": 3.87, "band_gap_eV": 1.27, "gap_is_direct": false, "least_direct_gap_eV": 1.38, "density_g_per_cm3": 6.63, "volume_Å3_per_atom": 28.62, "magnetic_order": "ferromagnetic", "kind_of_order_is_decided_in_this_method": false, "net_moment_μB_per_formula_unit": 3.0, "formation_energy_with_spin_orbit_eV_per_atom": -0.757, "band_gap_with_spin_orbit_eV": 1.15, "dimensions_of_bonding": 3, "is_polar": false, "nearest_neighbours_Å": {"Np–S": 2.7, "Bi–S": 2.81, "Tl–S": 3.16}, "neighbours": {"Tl": "6 S (2 at 3.16, 2 at 3.19 and 2 at 3.23 Å) [TlS₆ octahedron, angles 75 to 103°]", "Bi": "6 S (2 at 2.81, 2 at 2.82 and 2 at 2.85 Å) [BiS₆ octahedron, angles 84 to 94°]", "Np": "6 S (2 at 2.70 and 4 at 2.71 Å) [NpS₆ octahedron]", "S1": "1 Np at 2.70 Å, 2 Bi at 2.85 Å and 2 Tl at 3.16 Å", "S2": "1 Np at 2.71 Å, 2 Bi at 2.81 and 2.82 Å and 2 Tl at 3.19 and 3.23 Å"}, "lowest_mixture_of_other_formulas": [{"formula": "TlBiS2", "space_group": "R-3m", "share_of_atoms": 0.727, "formation_energy_eV_per_atom": -0.502, "structure_is_from": "the Materials Project"}, {"formula": "Np3S5", "space_group": "Pnma", "share_of_atoms": 0.182, "formation_energy_eV_per_atom": -2.07, "structure_is_from": "the Materials Project"}, {"formula": "NpS3", "space_group": "P2_1/m", "share_of_atoms": 0.091, "formation_energy_eV_per_atom": -1.421, "structure_is_by_analogy": true}], "energy_above_that_mixture_meV_per_atom": 17}, "structure": {"cell": {"a": 7.006, "b": 12.169, "c": 7.771, "beta": 108.13}, "sites": [["Tl", "4g", 0, 0.1694, 0], ["Bi", "4h", 0, 0.3325, 0.5], ["Np", "2c", 0, 0, 0.5], ["S", "4i", 0.2474, 0, 0.2933], ["S", "8j", 0.2294, 0.1608, 0.7037]], "relaxed_in": "r²SCAN+rVV10", "before_relaxation": {"source": "a calculated one from the Alexandria database", "space_group": "C2/m", "cell": {"a": 7.087, "b": 12.258, "c": 7.916, "beta": 107.91}, "sites": [["Tl", "4g", 0, 0.1686, 0], ["Bi", "4h", 0, 0.332, 0.5], ["Np", "2c", 0, 0, 0.5], ["S", "4i", 0.2444, 0, 0.2976], ["S", "8j", 0.2262, 0.1609, 0.6991]]}}, "notes_on_the_results": {"notes": ["Through its 6 S, Tl shares edges with 3 Tl, 4 Bi and 2 Np, and corners with 4 Bi and 2 Np. Through its 6 S, Bi shares edges with 4 Tl, 3 Bi and 3 Np, and corners with 4 Tl. Through its 6 S, Np shares edges with 4 Tl and 6 Bi, and corners with 4 Tl.", "The formation energy is relative to hcp Tl, rhombohedral Bi, α-Np and orthorhombic S₈.", "The magnetic order is undecided, since the states that were compared may fill their orbitals differently.", "The band gap is indirect, from Γ to the zone-boundary point k = (0, 1, 0.5). Both edges of the gap belong to the majority spin. The least direct gap within one spin lies at the zone-boundary point k = (0.5, 0.5, −0.5). r²SCAN puts the filled 5f levels of neptunium too high and the empty ones too low, so the real gap may be much wider than r²SCAN's. Here k is in the reciprocal axes of the conventional cell.", "Spin–orbit coupling changes the gap by at most a third, and on average narrows the direct gaps by under a third of the least one, so the bands are taken not to be inverted by it."]}, "run_times": {"relaxation_and_ground_state": ["The learned potential PET-OMat, first guess at the structure, which DFT may not use (11 atoms): 6 s on 4 vCPUs (AMD EPYC).", "r²SCAN+rVV10 single point, 5 runs (11 atoms): from 35 s (36 k-points, light settings) to 76 s (30 k-points, spin-polarised) on 4 vCPUs (Intel Xeon), summing to 4.5 min.", "r²SCAN+rVV10 single point, 7 runs (spin-polarised): from 18 s (22 atoms, 18 k-points, light settings) to 2.7 min (22 atoms, 64 k-points) on 16 vCPUs (Intel Xeon), summing to 6.8 min.", "r²SCAN+rVV10 relaxation, 6 runs (spin-polarised): from 2.1 min (11 atoms, 80 k-points, 7 steps) to 14 min (22 atoms, 16 k-points, 7 steps) on 16 vCPUs (Intel Xeon), summing to 28 min.", "r²SCAN+rVV10 relaxation (22 atoms, 64 k-points, spin-polarised, 5 steps): 6.0 min on 32 vCPUs (Intel Xeon).", "r²SCAN+rVV10 single point with band energies, 3 runs (11 atoms, spin-polarised): from 27 s (3×3×3 k-mesh, bands at 12 k-points) to 62 s (135 k-points, bands at 33 k-points) on 16 vCPUs (Intel Xeon), summing to 2.5 min.", "r²SCAN+rVV10+SOC single point with band energies, 2 runs (11 atoms, 3×3×3 k-mesh): 94 s (bands at 12 k-points) and 6.8 min (with a search for the band edges over many further k-points) on 16 vCPUs (Intel Xeon).", "Together these used 16 vCPU-hours."]}}